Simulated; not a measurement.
{"formula": "CuAlTeS", "space_group": "I2_12_12_1", "property": "surface energy and band edges", "of": {"face": "(0 1 1)", "terminations": ["S, with Al at 0.64 Å beneath it as cut", "Cu, with Te at 0.51 Å beneath it as cut"]}, "method": {"name": "r²SCAN on a slab, with HSE06 for the band edges that are marked so", "program": "dft", "known_error": "In our tests on ten faces, ionisation energies were on average 0.4 eV off in HSE06 and 0.8 in r²SCAN, and up to 1.1 and 1.7 too low (MgO), and seven faces' affinities 0.3 and 0.4 eV off on average, and up to 0.9 and 1.2; the surface energy is untested."}, "notes": ["The cut breaks 5.6 Cu–S (2.35 Å), 2.8 Al–Te (2.59 Å) and 2.8 Cu–Te (2.57 Å) bonds per nm², for the two new faces together.", "The slab's two sides differ, so its energy and stress are their means, and any pair of numbers is in the order of the terminations.", "The slab is bare and stoichiometric. A learned potential (PET-OMat) chose its cut and starting positions, from which r²SCAN relaxed it, with its middle held. A reconstruction may have been missed.", "The values leave out spin–orbit coupling.", "The remaining notes are on the crystal's structure and ground state.", "r²SCAN puts Cu's and Ag's filled d levels too high, so such a compound's gap is typically 0.6 to 1.1 eV too narrow, and can close."], "caution": "Some of these results are doubtful; see the notes after them.", "structure": {"cell": {"a": 5.676, "b": 5.689, "c": 11.198}, "sites": [["Cu", "4c", 0, 0.25, 0.1009], ["Al", "4c", 0, 0.25, 0.6105], ["Te", "4a", 0.2376, 0, 0.25], ["S", "4b", 0.25, 0.5139, 0]], "relaxed_in": "r²SCAN", "starting_structure": "a calculated one from the Open Quantum Materials Database", "slab": {"atoms": 32, "thickness_A": 20.3, "surface_cell": {"a": 5.68, "b": 6.89, "gamma": 65.7}}}, "values": {"mean_surface_energy_J_per_m2": 0.32, "ionisation_energy_eV": [5.59, 5.02], "electron_affinity_eV": [4.41, 3.85], "ionisation_energy_hse06_eV": [6.06, 5.53], "electron_affinity_hse06_eV": [4.29, 3.76], "mean_tensile_surface_stress_averaged_over_directions_N_per_m": 0.3, "outer_atoms_move_out_from_slab_middle_A": [{"S": -0.29}, {"Cu": -0.94}]}, "ground_state": {"method": "r²SCAN", "program": "dft", "energy_above_hull_meV_per_atom": 71, "magnetic_order": "none"}, "notes_on_the_results": {"notes": ["Relaxing moves Cu atoms by up to 1.2 Å, so the values are of a face that has rearranged, and may no longer end as it was cut."]}, "run_times": {"this_property": ["The learned potential PET-OMat, first guess at the structure, which DFT may not use (8 atoms): 13 s on 4 vCPUs (AMD EPYC).", "The learned potential PET-OMat, screening and relaxations of candidate slabs, 3 runs (at most 128 atoms): from 35 s (1 face) to 3.3 min (14 faces) on 16 vCPUs (Intel Xeon), summing to 4.8 min.", "r²SCAN single point, 8 runs (cell with vacuum): from 19 s (24 atoms, 12 k-points) to 37 s (32 atoms, 12 k-points) on 16 vCPUs (Intel Xeon), summing to 3.5 min.", "r²SCAN single point, 7 runs: from 12 s (8 atoms, 54 k-points) to 51 s (24 atoms, 9 k-points, cell with vacuum) on 4 vCPUs (Intel Xeon), summing to 3.1 min.", "r²SCAN relaxation in a fixed cell, 6 runs (9 k-points, cell with vacuum): from 18 s (24 atoms, 5 steps) to 44 s (40 atoms, 6 steps) on 16 vCPUs (Intel Xeon), summing to 3.1 min.", "r²SCAN single point with band energies, 3 runs (cell with vacuum): from 84 s to 92 s (both of those: 32 atoms, 12 k-points, bands at 29 k-points) on 16 vCPUs (Intel Xeon), summing to 4.3 min.", "r²SCAN single point with band energies, 2 runs (8 atoms, bands at 1 k-point): 11 s (48 k-points) and 12 s (75 k-points) on 4 vCPUs (Intel Xeon).", "HSE06 single point with band energies (8 atoms, 75 k-points, bands at 3 k-points): 26 s on 16 vCPUs (Intel Xeon).", "HSE06 single point, 3 runs (24 atoms, cell with vacuum): from 26 s (4 k-points) to 58 s (6 k-points) on 16 vCPUs (Intel Xeon), summing to 2.1 min.", "Together these used 5.1 vCPU-hours.", "These runs were for 3 cuts of its faces together."]}}